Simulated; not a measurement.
{"reaction": "[BH2(OMe)]2 → 2 BH2(OMe)", "what": "Splitting the dimer of methoxyborane, in the gas", "ligands": {"OMe": "methoxo"}, "about": "Each species is calculated as one uncharged molecule in vacuum, in its lowest form found, whatever its form in a real solid, liquid or vapour. Molecules are chosen to fill series, and some have never been made.", "series": ["Splitting the dimer of MH2(OMe), in the gas", "Splitting the dimer of B(OMe)Z2, in the gas", "Splitting the dimer of BH2Z, in the gas"], "method": {"program": "The DFT code, in Gaussian basis sets, with all electrons and scalar relativity (X2C).", "structures": "Shapes, conformers and spins were searched with the learned potential OrbMol-v2. The lowest few of each spin were then relaxed in PBE0-D3(BJ), which also gave the harmonic vibrations. That used x2c-TZVPPall on C and H, and the energies' basis on other atoms.", "energies": "Single points on those structures, each with a search for lower electronic states, in x2c-TZVPPall (quadruple zeta from K on) with added diffuse functions, and with no counterpoise correction. Open shells are unrestricted, and so is a singlet where that lowers it. Each species has the spin that is lowest in ωB97M-V, which is the main method. ωB97M(2) is a double hybrid.", "CCSD(T)": "On restricted Hartree–Fock orbitals, in x2c-TZVPPall, plus MP2's change on going to x2c-QZVPPall with added diffuse functions. Hf to Hg instead have cc-pwCVTZ-PP and cc-pwCVQZ-PP, with core potentials. The valence is correlated, with any shells just under it, and the rest is frozen. It isn't extrapolated to a complete basis.", "thermal_terms": "An ideal gas at 1 bar, of rigid rotors with PBE0-D3(BJ)'s unscaled harmonic vibrations. The entropy of modes under about 100 cm⁻¹ is damped by Grimme's formula. Only one conformer counts, so entropies and free energies of floppy molecules are rough. All the methods share these terms, and the spin–orbit shift.", "charges_and_bond_orders": "Intrinsic charges and spin populations come from the DFT code's own form of intrinsic atomic orbitals, and bond orders are Wiberg–Mayer indices in similar orbitals.", "spin_orbit_coupling": "Only degenerate radicals' first-order lowering is counted, from their PBE0 orbitals, or for a free atom from the DFT code's built-in PBE atom."}, "check_against_measurements": "This reaction counts as unchecked, as the check had too few cases like it. On 20 measured enthalpies of splitting dimers (halides of Li, Na, K, Al, Ga, In, Sn and Fe, and Al2Me6), ωB97M-V is off by a mean of 5 kJ/mol (3.1%), and passes the marks that were set beforehand.", "check_of_the_search": "Of 139 random reactions that were searched again, with 2.5 times the effort and other random starts, 0 of 263 species and 2 of 32 saddles came out over 4 kJ/mol lower. The largest fall in a barrier was 41 kJ/mol (13%). The reaction enthalpies moved by a mean of 0.1 kJ/mol (0.04%). That leaves out 1 whose repeat hadn't ended.", "products_less_reactants": {"enthalpy_at_298_K_kJ_per_mol": {"ωB97M-V": 45.3, "PBE0-D3(BJ)": 50.7, "r²SCAN-D4": 46.6, "ωB97M(2)": 45.0, "CCSD(T)": 46.6}, "agreement": "The 5 values agree on its sign. They span 6 kJ/mol, or 13% of ωB97M-V's.", "its_parts_kJ_per_mol": {"ωB97M-V electronic energy": 55.6, "spin–orbit shift": 0.0, "PBE0-D3(BJ) zero-point energy": -14.7, "heating to 298 K": 4.4}, "PBE0-D3(BJ)_entropy_at_298_K_J_per_mol_K": 188, "ωB97M-V_Gibbs_energy_at_1_bar_kJ_per_mol": {"298 K": -11, "500 K": -50, "700 K": -88}, "D3(BJ)_dispersion's_part_of_PBE0's_value_kJ_per_mol": 11.2}, "ceilings_on_the_rate": {"method": "A rough ceiling, as no path was searched: the equilibrium constant, times the rate at which the two products would rejoin if every collision of hard spheres 5 Å across did so, and at most kT/h. A barrier to rejoining, a change of spin or the need to line up makes the real rate lower, perhaps by powers of ten. It's the forward rate alone, in the high-pressure limit, so a small molecule at a reactor's pressure can be far slower, and a surface far faster. The rates aren't checked against measurements, and an error of 10 kJ/mol changes one 8-fold at 300 °C. The methods share their entropies, whose error can be tenfold too, and isn't in the spread.", "200 °C": "In every method it's at the cap that kT/h sets, 10^13.0 per s, so the energies don't limit it.", "300 °C": "In every method it's at the cap that kT/h sets, 10^13.1 per s, so the energies don't limit it.", "400 °C": "In every method it's at the cap that kT/h sets, 10^13.1 per s, so the energies don't limit it."}, "species": [{"species": "[BH2(OMe)]2", "name": "methoxyborane dimer", "formula": "C2H10B2O2", "spin": "singlet", "starts_relaxed": {"by the learned potential": 64, "by DFT, until clearly higher": 2}, "in_PBE0-D3(BJ)": {"bonds_to_the_centre": [{"ligand": "H", "count": 4, "distances_Å": {"B–H": 1.204}, "bond_order": 0.96, "relaxed_force_constant_N_per_m": 350, "ligand's_intrinsic_charge_e": -0.01}, {"ligand": "OMe", "count": 2, "binds": "bridging", "distances_Å": {"B–O": [1.541, 1.541]}, "sum_of_those_bonds'_orders": 1.39, "ligand's_intrinsic_charge_e": -0.05}], "angles_degrees": {"H–B–H": [117], "H–B–O": [111, 112], "O–B–O": [90]}, "distance_between_the_centres_Å": 2.182, "bond_order_between_the_centres": 0.03, "centre's_charge_e": {"intrinsic": 0.07, "Bader": 2.06}, "dipole_moment_D": 0.16, "highest_filled_level_eV": -7.53, "orbital_gap_eV": 7.44, "zero_point_energy_kJ_per_mol": 349.6, "entropy_at_298_K_J_per_mol_K": 347, "strongest_harmonic_infrared_bands_[cm⁻¹,km/mol]": [[862, 176], [1121, 350], [1190, 166], [2504, 277], [2579, 369]], "atoms_Å": "B 0.000 0.000 0.000; H -0.081 -0.655 1.006; H -1.029 0.330 -0.529; C 0.528 -0.902 -2.334; O 0.977 -0.626 -1.015; H 1.378 -1.251 -2.917; H -0.228 -1.684 -2.280; H 0.105 -0.005 -2.790; B 1.967 0.532 -0.781; H 2.123 1.182 -1.781; H 2.955 0.165 -0.199; C 1.386 1.547 1.497; O 0.964 1.188 0.190; H 0.520 1.908 2.049; H 2.125 2.342 1.412; H 1.821 0.685 2.006"}}, {"species": "BH2(OMe)", "name": "methoxyborane", "formula": "CH5BO", "spin": "singlet", "starts_relaxed": {"by the learned potential": 24, "by DFT, until clearly higher": 3}, "in_PBE0-D3(BJ)": {"bonds_to_the_centre": [{"ligand": "H", "count": 2, "distances_Å": {"B–H": 1.203}, "bond_order": 0.97, "relaxed_force_constant_N_per_m": 357, "ligand's_intrinsic_charge_e": -0.03}, {"ligand": "OMe", "count": 1, "distances_Å": {"B–O": 1.339}, "bond_order": 1.3, "relaxed_force_constant_N_per_m": 708, "ligand's_intrinsic_charge_e": -0.14}], "angles_degrees": {"H–B–H": [123], "H–B–O": [117, 120]}, "centre's_charge_e": {"intrinsic": 0.15, "Bader": 2.05}, "dipole_moment_D": 1.63, "highest_filled_level_eV": -8.62, "orbital_gap_eV": 8.11, "zero_point_energy_kJ_per_mol": 167.5, "entropy_at_298_K_J_per_mol_K": 268, "strongest_harmonic_infrared_bands_[cm⁻¹,km/mol]": [[1029, 63], [1401, 213], [1505, 48], [2541, 109], [2649, 173]], "atoms_Å": "B 0.000 0.000 0.000; H -0.462 -0.910 0.636; H -0.635 0.623 -0.799; C 2.130 -0.301 1.086; O 1.279 0.359 0.170; H 2.494 0.426 1.814; H 2.982 -0.710 0.542; H 1.605 -1.107 1.604"}}], "notes_on_the_results": {"remarks": ["The dimer is bridged by 2 OMe."]}, "run_times": ["search over shapes, conformers and spins, with the learned potential OrbMol-v2, 2 runs (8 to 16 atoms): 17 to 99 s each on 4 vCPUs (AMD EPYC).", "PBE0-D3(BJ) relaxations and vibrations, in the DFT code, 2 runs (8 to 16 atoms): 67 to 120 s each on 4 vCPUs (AMD EPYC).", "single points in four functionals, with PBE0's charges and bond orders, in the DFT code, 2 runs (8 to 16 atoms): 43 to 117 s each on 4 vCPUs (AMD EPYC).", "CCSD(T) in a triple-zeta basis, and MP2 in a quadruple-zeta one, in the DFT code (16 atoms): 65 s on 16 vCPUs (AMD EPYC).", "CCSD(T) in a triple-zeta basis, and MP2 in a quadruple-zeta one, in the DFT code (8 atoms): 12 s on 8 vCPUs (AMD EPYC)."]}